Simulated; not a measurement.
{"what": "Decomposition of CH2C(NH2)NH2 in the gas", "formula": "C2H6N2", "about": "The first step by which one uncharged molecule falls into two, in the gas, which competes with atomic layer deposition. Routes of several steps, chains of radicals, reactions between molecules and those on surfaces weren't searched, and any of them can be far faster. The molecule is a precursor, a co-reactant or a possible by-product of a cycle that deposits a conductor, and may never have been made. Formulas show which atoms are joined, and no multiple bonds.", "method": {"program": "The DFT code, in Gaussian basis sets, with all electrons and scalar relativity (X2C), but for the values that are marked as in plane waves.", "search": "The learned potential OrbMol-v2 searched each species' shapes, conformers and spins. It also ranked the breaking of every bond outside a ring, and the usual eliminations, in which an atom or group moves through a ring of up to six to another that then leaves. It sought the saddles of up to six with low products. DFT followed the loss of each ligand from a metal, and what the potential found likeliest of the rest. Retro-ene steps, those that break two bonds of a ring, and most within one alkyl group weren't searched.", "structures": "The lowest few forms of each low spin, and the saddles, were relaxed in PBE0-D3(BJ), which also gave the harmonic vibrations. That used x2c-TZVPPall on C and H, and the energies' basis on other atoms.", "energies": "Single points on those structures, each with a search for lower electronic states, in x2c-TZVPPall (quadruple zeta from K on) with added diffuse functions, and with no counterpoise correction. Open shells are unrestricted, and so is a singlet where that lowers it. Each species has the spin that is lowest in ωB97M-V, which is the main method, and a saddle has the molecule's. ωB97M(2) is a double hybrid, which can fail badly for a partly filled d shell.", "CCSD(T)": "On restricted Hartree–Fock orbitals, in x2c-TZVPPall, plus MP2's change on going to x2c-QZVPPall with added diffuse functions. Hf to Hg instead have cc-pwCVTZ-PP and cc-pwCVQZ-PP, with core potentials. The valence is correlated, with any shells just under it. It isn't extrapolated to a complete basis.", "plane_waves": "Four functionals that are used on metals' surfaces are shown for comparison, and enter no rate. They are PAW single points on the same structures and spins, with 10 Å or more between periodic images, and cutoffs centred on 510 or 570 eV. RPBE has no dispersion, and optB88-vdW is close kin to rev-vdW-DF2, so their agreement shows little.", "thermal_terms": "An ideal gas of rigid rotors with unscaled harmonic vibrations, in one conformer. The entropy of modes under about 100 cm⁻¹ is damped by Grimme's formula. All the methods share these terms, and the spin–orbit shift.", "charges_and_bond_orders": "Intrinsic charges come from the DFT code's own form of intrinsic atomic orbitals, and bond orders are Wiberg–Mayer indices in similar orbitals.", "rates": "A channel with a saddle has transition-state theory's rate, with no tunnelling. One without is a rough ceiling, as no path was calculated: the equilibrium constant, times the rate at which its products would rejoin at every collision of hard spheres 5 Å across. That ceiling and kT/h cap every channel. A barrier to rejoining, a change of spin or the need to line up can make the real rate lower by powers of ten. Each is then slowed to 100 Pa of N2 by Lindemann and Hinshelwood's formula, with strong collisions and harmonic states. They're forward rates alone, and an error of 10 kJ/mol changes one 8-fold at 300 °C. The shared entropies' error can be tenfold too, and isn't in the spread."}, "check_against_measurements": "On 36 measured main-group bond enthalpies (nearly all to H, halogens or alkyls, and none of them to Ga or In), ωB97M-V is off by a mean of 10 kJ/mol (3.1%), and passes the marks that were set beforehand. Against 5 measured rates of silanes' and aluminium alkyls' eliminations at high pressure, the rates were off by a mean factor of 18.1 in ωB97M-V, 19.8 in PBE0-D3(BJ) and 86.0 in r²SCAN-D4. As free-energy barriers, in ωB97M-V, 8 differences between them of over 0.2 eV (0.68 on average) were 29% off, and 100% had the right sign. So ωB97M-V missed our pass mark (tenfold, with differences under 50% off and 85% right in sign). No transition metal's rate was checked, nor the slowing at low pressure.", "searched": {"starts_of_the_molecule": 32, "channels_ranked_by_the_learned_potential": 6, "saddles_sought": 2, "saddles_that_it_found": 0}, "doubts": ["A molecule with a ring or a multiple bond often falls apart fastest by a shift of hydrogen, a retro-ene step or its ring's opening, which the total lacks.", "Some of these results are doubtful; see the notes after them."], "channels": [{"reaction": "CH2C(NH2)NH2 → CH2C(NH)NH2 + H", "how": "a covalent bond breaks", "products_less_the_molecule": {"enthalpy_at_298_K_kJ_per_mol": {"ωB97M-V": 361.5, "PBE0-D3(BJ)": 347.9, "r²SCAN-D4": 338.0, "ωB97M(2)": 362.2, "CCSD(T)": 358.7}, "agreement": "They agree on its sign, and span 24 kJ/mol, or 7% of ωB97M-V's.", "the_same_in_plane_waves": {"rev-vdW-DF2": 354.6, "r²SCAN+rVV10": 337.8, "optB88-vdW": 348.2, "RPBE": 328.9}, "PBE0-D3(BJ)_entropy_at_298_K_and_1_bar_J_per_mol_K": 125}, "ceiling_on_the_forward_rate_at_300_°C": {"log10_per_s_in_100_Pa_of_N2": {"ωB97M-V": -15.7, "PBE0-D3(BJ)": -14.5, "r²SCAN-D4": -13.6, "ωB97M(2)": -15.8, "CCSD(T)": -15.5}, "in_ωB97M-V": {"at_high_pressure": {"log10_per_s": -15.7, "Arrhenius_energy_kJ_per_mol": 363, "log10_of_the_prefactor_per_s": 17.4}, "log10_of_the_share_of_10_Pa_of_this_reactant_that_this_step_alone_would_split_at_equilibrium": -11.1}}}, {"reaction": "CH2C(NH2)NH2 → CH2CNH2 + NH2", "how": "a covalent bond breaks", "products_less_the_molecule": {"enthalpy_at_298_K_kJ_per_mol": {"ωB97M-V": 427.0, "PBE0-D3(BJ)": 419.6, "r²SCAN-D4": 400.9, "ωB97M(2)": 432.2, "CCSD(T)": 421.1}, "agreement": "They agree on its sign, and span 31 kJ/mol, or 7% of ωB97M-V's.", "the_same_in_plane_waves": {"rev-vdW-DF2": 419.0, "r²SCAN+rVV10": 403.1, "optB88-vdW": 408.6, "RPBE": 379.9}, "PBE0-D3(BJ)_entropy_at_298_K_and_1_bar_J_per_mol_K": 184}, "ceiling_on_the_forward_rate_at_300_°C": {"log10_per_s_in_100_Pa_of_N2": {"ωB97M-V": -19.2, "PBE0-D3(BJ)": -18.6, "r²SCAN-D4": -16.9, "ωB97M(2)": -19.7, "CCSD(T)": -18.7}, "in_ωB97M-V": {"at_high_pressure": {"log10_per_s": -19.2, "Arrhenius_energy_kJ_per_mol": 426, "log10_of_the_prefactor_per_s": 19.6}, "log10_of_the_share_of_10_Pa_of_this_reactant_that_this_step_alone_would_split_at_equilibrium": -12.6}}}, {"reaction": "CH2C(NH2)NH2 → CH2CNH + NH3", "how": "an elimination", "products_less_the_molecule": {"enthalpy_at_298_K_kJ_per_mol": {"ωB97M-V": 96.5, "PBE0-D3(BJ)": 109.1, "r²SCAN-D4": 95.7, "ωB97M(2)": 97.5, "CCSD(T)": 94.3}, "agreement": "They agree on its sign, and span 15 kJ/mol, or 15% of ωB97M-V's.", "the_same_in_plane_waves": {"rev-vdW-DF2": 90.7, "r²SCAN+rVV10": 98.9, "optB88-vdW": 85.8, "RPBE": 61.6}, "PBE0-D3(BJ)_entropy_at_298_K_and_1_bar_J_per_mol_K": 158}, "saddle": "In 48 tries the learned potential found no saddle that joins these, which doesn't show that there is none. It has no rate."}, {"reaction": "CH2C(NH2)NH2 → CHCNH2 + NH3", "how": "an elimination", "products_less_the_molecule": {"enthalpy_at_298_K_kJ_per_mol": {"ωB97M-V": 164.2, "PBE0-D3(BJ)": 182.1, "r²SCAN-D4": 177.2, "ωB97M(2)": 160.7, "CCSD(T)": 156.8}, "agreement": "They agree on its sign, and span 25 kJ/mol, or 15% of ωB97M-V's.", "the_same_in_plane_waves": {"rev-vdW-DF2": 169.9, "r²SCAN+rVV10": 180.0, "optB88-vdW": 166.0, "RPBE": 144.0}, "PBE0-D3(BJ)_entropy_at_298_K_and_1_bar_J_per_mol_K": 162}, "saddle": "In 48 tries the learned potential found no saddle that joins these, which doesn't show that there is none. It has no rate."}], "these_channels_together": {"conditions": "10 Pa of the vapour in 100 Pa of N2. In ωB97M-V at 300 °C the fastest is CH2C(NH2)NH2 → CH2C(NH)NH2 + H, which has only a ceiling. It's for single molecules, with no oligomer counted.", "fastest_of_them_at_300_°C": "the same in every method", "log10_of_the_ceiling_on_the_forward_rate_per_s": {"100 °C": {"ωB97M-V": -33.4, "PBE0-D3(BJ)": -31.5, "r²SCAN-D4": -30.1, "ωB97M(2)": -33.5, "CCSD(T)": -33.0}, "200 °C": {"ωB97M-V": -22.7, "PBE0-D3(BJ)": -21.2, "r²SCAN-D4": -20.1, "ωB97M(2)": -22.8, "CCSD(T)": -22.4}, "300 °C": {"ωB97M-V": -15.7, "PBE0-D3(BJ)": -14.5, "r²SCAN-D4": -13.6, "ωB97M(2)": -15.8, "CCSD(T)": -15.5}, "400 °C": {"ωB97M-V": -10.8, "PBE0-D3(BJ)": -9.7, "r²SCAN-D4": -9.0, "ωB97M(2)": -10.8, "CCSD(T)": -10.6}}, "spread_across_methods_in_powers_of_ten": {"100 °C": 3.4, "200 °C": 2.7, "300 °C": 2.2, "400 °C": 1.9}, "°C_at_which_the_ceiling_on_the_forward_rate_reaches_0.01_per_s": {"ωB97M-V": 705, "PBE0-D3(BJ)": 670, "r²SCAN-D4": 645, "ωB97M(2)": 710, "CCSD(T)": 700}, "°C_at_which_CH2C(NH2)NH2 → CH2C(NH)NH2 + H_alone_would_split_1%_of_10_Pa_of_its_reactant_at_equilibrium": {"ωB97M-V": "over 800", "PBE0-D3(BJ)": "over 800", "r²SCAN-D4": "over 800", "ωB97M(2)": "over 800", "CCSD(T)": "over 800"}}, "species": [{"species": "CH2C(NH2)NH2", "spin_in_ωB97M-V": "singlet", "in_PBE0-D3(BJ)": {"bond_lengths_Å": {"C–H": [1.08], "C–C": [1.34], "C–N": [1.39], "N–H": [1.01]}, "dipole_moment_D": 0.98, "highest_filled_level_eV": -5.74, "orbital_gap_eV": 5.46, "zero_point_energy_kJ_per_mol": 228.4, "entropy_at_298_K_J_per_mol_K": 284, "atoms_Å": "C 0.000 0.000 0.000; H 0.162 -0.079 1.065; H -0.063 0.987 -0.435; C -0.120 -1.095 -0.761; N -0.148 -1.086 -2.152; H -0.873 -1.672 -2.539; H -0.169 -0.160 -2.546; N -0.233 -2.389 -0.261; H -0.116 -2.446 0.737; H 0.355 -3.054 -0.743"}}, {"species": "CH2C(NH)NH2", "spin_in_ωB97M-V": "doublet", "in_PBE0-D3(BJ)": {"bond_lengths_Å": {"C–H": [1.08], "C–C": [1.42], "C–N": [1.3, 1.38], "N–H": [1.0, 1.01]}, "atoms_Å": "C 0.000 0.000 0.000; H -0.609 0.885 0.130; H 0.146 -0.384 -0.999; C 0.598 -0.672 1.101; N 1.295 -1.763 0.999; H 1.320 -2.065 0.030; N 0.381 -0.154 2.362; H 0.241 0.838 2.432; H 0.984 -0.540 3.069"}}, {"species": "H", "spin_in_ωB97M-V": "doublet"}, {"species": "CH2CNH2", "spin_in_ωB97M-V": "doublet", "in_PBE0-D3(BJ)": {"bond_lengths_Å": {"C–H": [1.08, 1.09], "C–C": [1.32], "C–N": [1.35], "N–H": [1.01]}, "atoms_Å": "C 0.000 0.000 0.000; H -0.495 0.652 0.707; H -0.508 -0.199 -0.944; C 1.154 -0.563 0.287; N 2.066 -1.250 -0.434; H 2.493 -0.784 -1.221; H 2.693 -1.857 0.064"}}, {"species": "NH2", "spin_in_ωB97M-V": "doublet", "in_PBE0-D3(BJ)": {"bond_lengths_Å": {"N–H": [1.03]}, "atoms_Å": "N 0.000 0.000 0.000; H 0.646 0.150 -0.782; H -0.129 -1.017 0.002"}}, {"species": "CH2CNH", "spin_in_ωB97M-V": "singlet", "in_PBE0-D3(BJ)": {"bond_lengths_Å": {"C–H": [1.08], "C–C": [1.3], "C–N": [1.22], "N–H": [1.02]}, "atoms_Å": "C 0.000 0.000 0.000; H 0.925 0.559 -0.013; H -0.065 -0.912 0.576; C -1.037 0.432 -0.663; N -1.966 0.773 -1.373; H -2.647 1.400 -0.952"}}, {"species": "NH3", "spin_in_ωB97M-V": "singlet", "in_PBE0-D3(BJ)": {"bond_lengths_Å": {"N–H": [1.01]}, "atoms_Å": "N 0.000 0.000 0.000; H 0.596 0.216 -0.789; H -0.093 -1.007 0.032; H -0.916 0.374 -0.212"}}, {"species": "CHCNH2", "spin_in_ωB97M-V": "singlet", "in_PBE0-D3(BJ)": {"bond_lengths_Å": {"C–H": [1.06], "C–C": [1.2], "C–N": [1.34], "N–H": [1.01]}, "atoms_Å": "C 0.000 0.000 0.000; H 1.021 0.085 0.277; C -1.156 -0.097 -0.313; N -2.458 -0.243 -0.612; H -3.009 0.598 -0.538; H -2.645 -0.744 -1.467"}}], "relaxed_again_in_plane_waves": {"method": "From the same search, relaxed in rev-vdW-DF2 with the spin held, and with vibrations by finite differences. Its entropy is harmonic, at 1 bar, with softer modes raised to 50 cm⁻¹.", "species": [{"species": "CH2C(NH2)NH2", "in_rev-vdW-DF2": {"spin": "singlet", "entropy_at_298_K_J_per_mol_K": 280, "wavenumbers_cm⁻¹_(imaginary_as_negative)": "353 359 454 467 548 603 678 717 738 907 960 1103 1133 1369 1400 1579 1580 1666 3079 3164 3416 3419 3531 3532"}}]}, "notes_on_the_results": {"doubts": ["The total lacks CH2C(NH2)NH2 → CH2CNH + NH3, which has no rate but may be faster.", "The total lacks CH2C(NH2)NH2 → CHCNH2 + NH3, which has no rate but may be faster."]}, "run_times": ["search over shapes, conformers and spins, with the learned potential OrbMol-v2, 7 runs (3 to 10 atoms): 10 to 35 s each on 4 vCPUs (AMD EPYC).", "rev-vdW-DF2 relaxations and vibrations in plane waves, in the DFT code (10 atoms): 489 s on 8 vCPUs (AMD EPYC).", "single points in four functionals in plane waves, in the DFT code, 9 runs (1 to 10 atoms): 43 to 126 s each on 8 vCPUs (AMD EPYC).", "PBE0-D3(BJ) relaxations and vibrations, in the DFT code, 8 runs (1 to 10 atoms): 3 to 67 s each on 4 vCPUs (AMD EPYC).", "single points in four functionals, with PBE0's charges and bond orders, in the DFT code, 8 runs (1 to 10 atoms): 4 to 49 s each on 4 vCPUs (AMD EPYC).", "survey of the ways to fall apart, with the learned potential OrbMol-v2 (10 atoms): 21 s on 4 vCPUs (AMD EPYC).", "CCSD(T) in a triple-zeta basis, and MP2 in a quadruple-zeta one, in the DFT code, 2 runs (9 to 10 atoms): 18 to 72 s each on 8 vCPUs (AMD EPYC).", "CCSD(T) in a triple-zeta basis, and MP2 in a quadruple-zeta one, in the DFT code, 6 runs (1 to 7 atoms): 2 to 35 s each on 4 vCPUs (AMD EPYC).", "search for a saddle point, with the learned potential OrbMol-v2, 2 runs (10 atoms): 244 to 254 s each on 4 vCPUs (AMD EPYC)."]}